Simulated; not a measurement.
{"formula": "C12H11FO4S", "space_group": "P-1", "property": "orbital make-up of the electronic states", "method": {"name": "r²SCAN+rVV10, with Löwdin's projections of the states", "program": "our DFT code", "known_error": "In our tests on 61 crystals, our DFT code and VASP agreed within 0.05 eV on a centre and 1 point on a share nine times in ten, but another choice of orbitals often changes a share by 10 to 60% of itself, and typically moves a centre by 0.1 eV, or by 0.3 for an early metal's d and 0.7 for a metal's p."}, "notes": ["Our DFT code projects the states on free atoms' orbitals, made orthogonal by Löwdin's method, and our own script averages over energy, so counts and shares are approximate.", "A shell's centre is the mean energy of the middle 80% of its filled states, over all its element's atoms, and its marks are the means around their 10% and 90% points. Its count includes its share of the bonds, so a formally empty shell has one too.", "What a shell has below the lowest energy that is counted, as in the 2s bands of N, O and F, is left out, so its count can be short.", "Energies are from the valence-band top, and states are counted down to −12 eV. A shell may have gaps between its marks, so its centre is a mean and needn't be a level. Weight in a distant band can pull a mark far out, and the centre too.", "The shares of the highest filled and the lowest empty state are means over any states that are degenerate with them. Those within 0.3 eV can differ, since a flatter band nearby can outweigh that state.", "The rest of the states lies in shells that aren't named, such as most elements' outer s, or in no orbital, as between the atoms.", "The remaining notes are on the crystal's structure and ground state.", "In a crystal of molecules, the gap in r²SCAN+rVV10 was typically 35 to 45% narrower than by G₀W₀ in our tests."], "values": {"filled_shells": {"C 2p": {"electrons_per_atom": 2.7, "centre_eV": -5.21, "lower_mark_eV": -9.2, "upper_mark_eV": -1.1}, "H 1s": {"electrons_per_atom": 0.7, "centre_eV": -5.67, "lower_mark_eV": -9.6, "upper_mark_eV": -3.2}, "O 2p": {"electrons_per_atom": 4.4, "centre_eV": -4.21, "lower_mark_eV": -8.1, "upper_mark_eV": -1.1}, "S 3p": {"electrons_per_atom": 2.8, "centre_eV": -4.92, "lower_mark_eV": -8.6, "upper_mark_eV": -0.7}, "F 2p": {"electrons_per_atom": 5.3, "centre_eV": -5.76, "lower_mark_eV": -8.9, "upper_mark_eV": -3.1}}, "shares_within_0.3_eV_of_the_valence_band_top_percent": {"C 2p": 43, "O 2p": 35, "S 3p": 13, "H 1s": 2, "F 2p": 1, "the rest": 7}, "shares_within_0.3_eV_of_the_conduction_band_bottom_percent": {"C 2p": 85, "O 2p": 6, "H 1s": 2, "S 3p": 1, "the rest": 6}, "shares_of_the_highest_filled_state_percent": {"O 2p": 40, "C 2p": 36, "S 3p": 15, "H 1s": 1, "the rest": 8}, "shares_of_the_lowest_empty_state_percent": {"C 2p": 85, "O 2p": 6, "H 1s": 3, "S 3p": 1, "the rest": 5}}, "structure": {"cell": {"a": 7.888, "b": 8.302, "c": 10.321, "alpha": 75.28, "beta": 80.39, "gamma": 65.34}, "sites": [["C", "2i", 0.0032, 0.1292, 0.2156], ["C", "2i", 0.0156, 0.7052, 0.0188], ["C", "2i", 0.0187, 0.7207, 0.4446], ["C", "2i", 0.0602, 0.2342, 0.1057], ["C", "2i", 0.1377, 0.9205, 0.8041], ["C", "2i", 0.1581, 0.7525, 0.0378], ["C", "2i", 0.2139, 0.8605, 0.9292], ["C", "2i", 0.2361, 0.0272, 0.7231], ["C", "2i", 0.3598, 0.0257, 0.8016], ["C", "2i", 0.4105, 0.3151, 0.7261], ["C", "2i", 0.4835, 0.573, 0.656], ["C", "2i", 0.4955, 0.1118, 0.774], ["H", "2i", 0.0371, 0.6287, 0.3796], ["H", "2i", 0.0388, 0.3758, 0.9002], ["H", "2i", 0.05, 0.6462, 0.5471], ["H", "2i", 0.0658, 0.089, 0.3106], ["H", "2i", 0.105, 0.7988, 0.4081], ["H", "2i", 0.2202, 0.7092, 0.1332], ["H", "2i", 0.4026, 0.6404, 0.7372], ["H", "2i", 0.3897, 0.4013, 0.3733], ["H", "2i", 0.3995, 0.9409, 0.3059], ["H", "2i", 0.3975, 0.6203, 0.571], ["H", "2i", 0.4296, 0.9207, 0.1369], ["O", "2i", 0.2404, 0.9847, 0.4801], ["O", "2i", 0.2475, 0.4087, 0.7083], ["O", "2i", 0.3487, 0.9256, 0.9274], ["O", "2i", 0.4549, 0.6208, 0.2978], ["S", "2i", 0.2242, 0.1279, 0.5518], ["F", "2i", 0.2008, 0.2808, 0.1195]], "relaxed_in": "r²SCAN+rVV10", "starting_structure": "a measured one from the Crystallography Open Database"}, "ground_state": {"method": "r²SCAN+rVV10", "program": "our DFT code", "energy_above_hull_meV_per_atom": 271, "magnetic_order": "none"}, "run_times": {"this_property": ["Our DFT code, r²SCAN+rVV10 single point with density of states (58 atoms, 48 k-points, 384-point k-mesh for the density of states): 4.9 min on 16 vCPUs (Intel Xeon)."]}}